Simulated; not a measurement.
{"material": "amorphous Hf₃₈Zr₂₉La₂₁Al₁₂ oxide", "nominal_atomic_percent": {"Al": 4.23, "Hf": 13.4, "La": 7.41, "O": 64.73, "Zr": 10.23}, "how_its_cells_were_made": "The learned potential PET-MAD-S 1.6 cooled 6 melts of about 101 atoms (starting temperature 4300 to 4500 K) at 94 to 99 K/ps, with its pressure corrected to DFT's, to 45% of their starting temperature, and then to 300 K in a few ps. VASP, in r²SCAN+rVV10 without spin, then relaxed each glass's atoms and volume at 0 K. Springs kept the hot anions from pairing. So fast a quench leaves more disorder than a real glass has, and the composition may really crystallise or unmix.", "cells": 6, "density": {"method": "The volume that VASP's r²SCAN+rVV10 gave after the learned potential's quench.", "known_error": "It was 4% from the measured density (root mean square) in 45 oxide glasses and dense films.", "g_per_cm3": 6.9}, "thermal_conductivity": {"method": "Calculated by the harmonic theory of Allen and Feldman, in r²SCAN+rVV10 without spin, by our plane-wave PAW DFT code. That relaxed each cell's atoms again at its volume, to 0.003 eV/Å, and found its force constants by perturbation theory, at 500 eV and Γ. They were interpolated to 4×4×4 wavevectors, with the long-ranged forces of the Born charges. A mode's diffusivity sums its couplings to the others by the heat flux, and we gave that sum's delta function a Gaussian's standard deviation of 1.1 meV, which is four spacings of the lower half of the modes. The modes have Bose–Einstein statistics, and the structure is frozen at every temperature. Anharmonicity, the long free paths of sound waves, any electrons' heat and a film's interfaces are left out.", "known_error": "It usually reads low, and it failed its check on films. For about 55 bulk oxide glasses at room temperature, it gave a median 0.8 of the measured value, and 0.65 to 1.1 for eight in ten. About a quarter of those were measured as diffusivities, which we multiplied by our own heat capacities. For 19 oxide and nitride films the median was 0.8 too, but that range was 0.5 to 1.6, and it predicted the changes between one laboratory's films no better than assuming none. In–Zn and In–Ga–Zn oxides read 0.45 to 0.75, and no oxide of Hf or Zr could be checked. Other temperatures are nearly unchecked, and the cold values can be much lower still, as Si₃N₄'s was at 100 K.", "numerical_tests": "In tests on three to fourteen oxide cells each, other k-points, a higher cutoff or HSE06 moved the value at 300 K by under 2%. Twice the atoms moved Al₂O₃'s by 2%, and SiO₂'s by −1 ± 8%. VASP's force constants, with our own sum, agreed within 3% in two cells.", "at_300_k_w_per_m_k": 0.814, "its_standard_error_over_the_cells": 0.01, "by_cell_at_300_k_w_per_m_k": {"1": 0.839, "2": 0.814, "3": 0.76, "4": 0.853, "5": 0.804, "6": 0.816}, "thermal_diffusivity_at_300_k_mm2_per_s": 0.341, "by_temperature_w_per_m_k": {"100 K": 0.4, "150 K": 0.557, "200 K": 0.673, "250 K": 0.756, "300 K": 0.814, "400 K": 0.886, "500 K": 0.926, "600 K": 0.95}}, "minimum_thermal_conductivity": {"method": "Cahill and Pohl's formula, for comparison, with the speeds of sound from Voigt's averages of VASP's r²SCAN+rVV10 elastic constants. For those a learned potential proposed how the ions follow a strain.", "known_error": "For about 75 oxides and nitrides, the value at 300 K was a median 1.0 times the measured one, and 0.7 to 1.6 for eight in ten. Such cells' Young's moduli average about a fifth under the measured ones, so the speeds are probably a tenth low.", "longitudinal_and_transverse_speeds_km_per_s": [4.96, 2.56], "at_300_k_w_per_m_k": 0.9, "at_high_temperature_w_per_m_k": 1.0}, "thermodynamics": {"method": "Our harmonic sums over the same r²SCAN+rVV10 modes of our DFT code, at constant volume.", "known_error": "They weren't checked against measurements. They leave out anharmonicity, expansion, the glass transition and the configurational entropy.", "heat_capacity_j_per_g_k": {"100 K": 0.146, "150 K": 0.218, "200 K": 0.275, "250 K": 0.316, "300 K": 0.346, "400 K": 0.384, "500 K": 0.406, "600 K": 0.419}, "vibrational_entropy_at_300_k_j_per_k_and_mole_of_atoms": 20.5, "zero_point_energy_mev_per_atom": 66.5}, "vibrations": {"method": "Our sums over the same harmonic r²SCAN+rVV10 modes and Allen–Feldman diffusivities of our DFT code, with the cells pooled. A participation ratio is 1 where all atoms share a mode's energy equally.", "known_error": "They weren't checked against measurements. In four cells of various glasses, VASP's wavenumbers agreed within about 5 cm⁻¹ (root mean square). So small a cell describes the lowest band poorly, and overstates a localised mode's participation ratio.", "columns": ["per cent of the modes", "their mean diffusivity in mm²/s", "per cent of the conductivity at 300 K", "their mean participation ratio at Γ", "per cent of the infrared intensity at Γ, by the Born charges of every cell"], "by_wavenumber_per_cm": {"0 to 50": [1.9, 0.806, 5.7, 0.19, 0.2], "50 to 100": [8.2, 0.478, 14.9, 0.22, 1.1], "100 to 150": [9.7, 0.384, 13.9, 0.26, 2.1], "150 to 200": [8.9, 0.34, 11.0, 0.36, 4.1], "200 to 250": [8.7, 0.298, 9.0, 0.39, 7.8], "250 to 300": [7.9, 0.287, 7.5, 0.4, 10.8], "300 to 350": [7.5, 0.305, 7.2, 0.37, 12.6], "350 to 400": [7.3, 0.321, 6.9, 0.36, 14.4], "400 to 450": [7.1, 0.317, 6.1, 0.35, 10.8], "450 to 500": [6.6, 0.309, 5.2, 0.33, 10.1], "500 to 550": [6.4, 0.291, 4.3, 0.31, 8.6], "550 to 600": [5.1, 0.282, 3.0, 0.29, 5.4], "600 to 650": [3.6, 0.279, 1.9, 0.26, 2.8], "650 to 700": [3.3, 0.258, 1.4, 0.24, 2.9], "700 to 750": [3.5, 0.209, 1.1, 0.2, 2.0], "750 to 800": [2.3, 0.139, 0.4, 0.12, 2.0], "800 to 850": [1.4, 0.101, 0.2, 0.08, 1.4], "850 to 900": [0.6, 0.055, 0.0, 0.03, 0.7], "900 to 950": [0.1, 0.031, 0.0, 0.02, 0.1], "950 to 1000": [0.1, 0.018, 0.0, 0.03, 0.1]}}, "dielectric_response": {"method": "Perturbation theory in r²SCAN+rVV10 by our DFT code, on a shifted 2×2×2 mesh, with the ions' part from the harmonic modes at Γ. One soft mode can dominate that part in a cell, so these are medians over every cell.", "known_error": "These weren't themselves checked against measurements. In 356 oxide cells both constants were a median 2% above those of a method in VASP, whose static constant erred by about 25% against measured oxides. That one was 1.6 to 1.8 times too high for five of nine films with much La or Zr, and only 0.4 to 0.6 of the four highest measured constants, those of Nb₂O₅, SrTa₂O₆, LaLuO₃ and a bismuth borate.", "electronic_dielectric_constant": 4.23, "static_dielectric_constant": 20.9, "mean_born_charges_e": {"Al": 2.97, "Hf": 4.86, "La": 4.22, "O": -2.47, "Zr": 4.99}}, "run_times": ["r²SCAN+rVV10 relaxation, perturbation theory with a field and Allen–Feldman sums in our DFT code, 6 runs (97 to 102 atoms): 666 to 830 s each on 16 vCPUs (AMD EPYC)."]}